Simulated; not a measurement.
{"formula": "GaSiTe", "space_group": "R-3m", "property": "Seebeck coefficient against doping and temperature", "of": {"carriers": "holes"}, "method": {"name": "Boltzmann equation at a constant relaxation time, on r²SCAN's bands with spin–orbit coupling and without rVV10", "program": "The DFT code and BoltzTraP2 26.3.1", "known_error": "In our tests on 18 doped crystals with gaps under 1 eV in r²SCAN, it missed 76 measured coefficients by 24 μV/K in the median, and nine in ten by under 100. Our checks add no k-points between the lines that a note describes, so a value can occasionally be off by several times what they show, above all where many bands cross near an edge, as in a supercell."}, "notes": ["Each mass is that of one parabolic band with as many holes and the same conductivity or Seebeck coefficient. Those are of the holes alone, and count the undoped crystal's own among them.", "The values without an axis are for grains of all orientations side by side.", "While one sign of carrier conducts, the coefficient depends on how the relaxation time changes with energy, and not on its length. The second set of values has scattering in proportion to the density of states, which in doped crystals missed measurements by more, nearly always falling short, and sometimes had the wrong sign.", "The highest power factor is sought among the dopings of 10¹⁷ to 10²¹ per cm³ that give the coefficient the carriers' own sign, and leave the Fermi level within 0.5 eV of the gap.", "Doping only moves the Fermi level in the static crystal's bands, which is crude at 10²¹ per cm³. Phonon drag and polarons are left out, and whether the crystal can be so doped or so heated isn't calculated.", "The remaining notes are on the crystal's structure and ground state.", "Without spin–orbit coupling, a narrow gap in r²SCAN+rVV10 of a compound of Sb, Te, Hg or Tl can be too wide as well as too narrow."], "caution": "Some of these results are doubtful; see the notes after them.", "values": {"net_doping_per_cm3": [1e+18, 1e+19, 1e+20, 1e+21], "seebeck_coefficient_microvolt_per_K": {"300 K": [356, 173, 55, null], "600 K": [453, 262, 104, null], "900 K": [277, 315, 145, null]}, "seebeck_coefficient_with_scattering_by_density_of_states_microvolt_per_K": {"300 K": [300, 123, 25, null], "600 K": [392, 202, 56, null], "900 K": [379, 253, 87, null]}, "seebeck_coefficient_by_axis_microvolt_per_K": {"a": {"300 K": [357, 175, 60, null], "600 K": [458, 269, 114, null], "900 K": [54, 321, 160, null]}, "c": {"300 K": [356, 173, 53, null], "600 K": [452, 259, 100, null], "900 K": [415, 312, 138, null]}}, "conductivity_over_relaxation_time_1e18_per_ohm_m_s": {"300 K": [0.1, 0.99, 8.0, null], "600 K": [0.091, 0.89, 7.6, null], "900 K": [0.13, 0.81, 7.1, null]}, "conductivity_over_relaxation_time_by_axis_1e18_per_ohm_m_s": {"a": {"300 K": [0.044, 0.42, 3.6, null], "600 K": [0.039, 0.39, 3.5, null], "900 K": [0.072, 0.37, 3.4, null]}, "c": {"300 K": [0.22, 2.1, 17, null], "600 K": [0.19, 1.9, 16, null], "900 K": [0.23, 1.7, 15, null]}}, "undoped_seebeck_coefficient_microvolt_per_K": {"600 K": -61, "900 K": -55}, "undoped_seebeck_coefficient_with_scattering_by_density_of_states_microvolt_per_K": {"600 K": 422, "900 K": 302}, "undoped_seebeck_coefficient_by_axis_microvolt_per_K": {"a": {"600 K": -432, "900 K": -345}, "c": {"600 K": 325, "900 K": 278}}, "undoped_conductivity_over_relaxation_time_1e18_per_ohm_m_s": {"600 K": 0.0048, "900 K": 0.095}, "undoped_conductivity_over_relaxation_time_by_axis_1e18_per_ohm_m_s": {"a": {"600 K": 0.0036, "900 K": 0.076}, "c": {"600 K": 0.007, "900 K": 0.13}}, "undoped_carriers_of_each_sign_per_cm3": {"600 K": 2.6e+16, "900 K": 6e+17}, "fermi_level_below_the_valence_band_top_eV": {"300 K": [-0.04, 0.03, 0.19, null], "600 K": [-0.14, -0.01, 0.17, null], "900 K": [-0.25, -0.08, 0.15, null]}, "conductivity_mass_in_electron_masses": {"300 K": [0.27, 0.28, 0.35, null], "600 K": [0.31, 0.32, 0.37, null], "900 K": [0.35, 0.35, 0.4, null]}, "seebeck_mass_in_electron_masses": {"300 K": [0.34, 0.35, 0.4, null], "600 K": [0.37, 0.37, 0.41, null], "900 K": [0.39, 0.39, 0.42, null]}, "highest_power_factor_over_relaxation_time_1e10_W_per_m_K2_s": {"300 K": 3.1, "600 K": 8.6, "900 K": 15}, "doping_at_that_power_factor_per_cm3": {"300 K": 2e+19, "600 K": 6e+19, "900 K": 1e+20}, "seebeck_coefficient_at_that_power_factor_microvolt_per_K": {"300 K": 130, "600 K": 135, "900 K": 140}, "gap_of_these_bands_eV": 0.74}, "structure": {"cell": {"a": 3.982, "c": 34.869}, "sites": [["Ga", "6c", 0, 0, 0.2455], ["Si", "6c", 0, 0, 0.177], ["Te", "6c", 0, 0, 0.3841]], "relaxed_in": "r²SCAN+rVV10", "starting_structure": "a calculated one, made by putting other elements into a structure from the Materials Project or the Crystallography Open Database and relaxing it with the learned potential PET-OMat"}, "ground_state": {"method": "r²SCAN+rVV10", "program": "dft", "energy_above_hull_meV_per_atom": 25, "magnetic_order": "none"}, "notes_on_the_results": {"notes": ["The undoped crystal's own electrons and holes change the coefficient by 10 μV/K or more up to 10¹⁸ per cm³ at 900 K, and the second set's often at heavier doping and lower temperature too. Those values hang on the gap, and on giving electrons and holes the same relaxation time. r²SCAN usually makes a gap too narrow. HSE06 gives these bands a gap of 1.08 eV.", "The bands have a gap of 0.74 eV, against a gap of 0.82 eV without spin–orbit coupling.", "Within 0.3 eV of their top, the valence bands have maxima at the zone-boundary point k = (0, 0, 1.5) (one valley). Here k is in the reciprocal axes of the conventional cell. Valleys with a barrier of under 15 meV between them count as one. Where two bands cross, the interpolation can make the crossing look like a valley.", "The sums count the calculated bands' states within 1.2 eV of the band edges, with BoltzTraP2's limit on the Fermi function's argument (fd._FD_XMAX) set to 60. For the second set, our script finds the mean squared velocity at each energy in bins of 0.005 meV, on up to eight randomly shifted k-meshes.", "BoltzTraP2 interpolated the bands from 1,106 k-points that symmetry leaves distinct, and misses further points near the edges by about 1 meV. The crystal's lattice planes lie up to 11.6 Å apart, so each k-point near a band edge was put on a line of 16 across the zone, at right angles to those planes. As a check, the sums were repeated with lines of half as many, and with a Fourier series that is smoother from one line to the next, each time with other random shifts. That changes the given tables of Seebeck coefficients and conductivities by 2% or less, with a coefficient's size taken as at least 86 μV/K and at most 500.", "The undoped values hang on the gap, and the coefficient above all on the assumption that electrons and holes have the same relaxation time. At 600 and 900 K the two sets disagree even in its sign, so the bands alone don't settle it. At 600 K they hold only for a perfect crystal, since a real one's defects can outnumber so few carriers. At 300 K so few carriers cross the gap that they aren't given.", "A null Seebeck coefficient at one doping is where the Fermi level would lie over 0.5 eV beyond the gap, which wasn't calculated."]}, "run_times": {"this_property": ["r²SCAN single point, 2 runs (6 atoms): 5 s (100 k-points) and 11 s (338 k-points) on 4 vCPUs (AMD EPYC).", "r²SCAN single point with band energies, 2 runs (6 atoms, 169 k-points): 7 s (bands at 14 k-points) and 13 s (bands at 89 k-points) on 4 vCPUs (AMD EPYC).", "r²SCAN+SOC single point with band energies, 4 runs (6 atoms, 128 k-points): from 9 s (bands at 118 k-points) to 17 s (bands at 99 k-points) on 16 vCPUs (Intel Xeon), summing to 52 s.", "r²SCAN+SOC single point with band energies, 4 runs (6 atoms, 128 k-points): from 2.0 min to 2.8 min (both of those: bands at 219 k-points) on 4 vCPUs (Intel Xeon), summing to 9.3 min.", "BoltzTraP2, band interpolation and Boltzmann transport, 3 runs (6 atoms, 7 bands): from 43 s to 68 s (both of those: 1,106 irreducible k-points) on 4 vCPUs (AMD EPYC), summing to 2.7 min.", "BoltzTraP2, band interpolation and search for valleys (6 atoms, 7 bands, 237 irreducible k-points): 18 s on 4 vCPUs (Intel Xeon).", "Together these used 65 vCPU-minutes."]}}